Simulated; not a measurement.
{"formula": "Zr3GeAs2", "space_group": "Immm", "property": "plasma frequency and Fermi velocity", "method": {"name": "r²SCAN", "program": "The DFT code and BoltzTraP2 26.3.1", "known_error": "In our tests on 28 metals, its plasma frequencies missed the measured ones by 13% in the median and were mostly too high, most of all in the magnets Fe and FeSn, at 1.7 and 2.6 times the measured."}, "notes": ["BoltzTraP2 interpolated the bands from 290 irreducible k-points. The sums over the Fermi surface are at 300 K, without spin–orbit coupling. The plasma frequency is Drude's, unscreened. All electrons are taken to have one mean free path λ, which isn't calculated. Correlations that make electrons heavier are left out."], "values": {"plasma_frequency_eV": 5.04, "rms_fermi_velocity_1e5_m_per_s": 6.61, "resistivity_times_mean_free_path_1e-16_ohm_m2": 13.2, "lowest_plasma_frequency_eV": 4.8, "highest_plasma_frequency_eV": 5.35, "resistivity_times_mean_free_path_along_best_axis_1e-16_ohm_m2": 12.4, "resistivity_times_mean_free_path_along_worst_axis_1e-16_ohm_m2": 14.2}, "structure": {"cell": {"a": 3.859, "b": 5.462, "c": 11.609}, "sites": [["Zr", "2a", 0, 0, 0], ["Zr", "4i", 0, 0, 0.3353], ["Ge", "2d", 0.5, 0, 0.5], ["As", "4j", 0.5, 0, 0.167]], "relaxed_in": "r²SCAN", "starting_structure": "a calculated one from the Alexandria database"}, "ground_state": {"method": "r²SCAN", "program": "dft", "energy_above_hull_meV_per_atom": 30, "magnetic_order": "none"}, "notes_on_the_results": {"notes": ["The plasma frequency is 5.35 eV along b, 4.96 along a and 4.80 along c, with a root mean square of 5.04. On their own k-mesh, these sums have 0.45 states per eV and atom at the Fermi level.", "The resistivity times λ is 12.4 × 10⁻¹⁶ Ω m² along b, 13.4 along a and 14.2 along c, with a harmonic mean of 13.2."]}, "run_times": {"this_property": ["r²SCAN single point with band energies (6 atoms, 360 k-points, bands at 110 k-points): 14 s on 4 vCPUs (Intel Xeon).", "r²SCAN single point with band energies, 2 runs (6 atoms, 360 k-points): 9 s (bands at 290 k-points) and 10 s (bands at 320 k-points) on 16 vCPUs (AMD EPYC).", "BoltzTraP2, band interpolation and Boltzmann transport, 2 runs (6 atoms, 8 bands): 8 s (110 irreducible k-points) and 13 s (290 irreducible k-points) on 4 vCPUs (Intel Xeon).", "Together these used 7.4 vCPU-minutes."]}}